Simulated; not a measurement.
{"material": "amorphous Sb₄₆As₂₁Se₃₃", "family": "infrared chalcogenide glasses", "design": {"base": "Sb", "second": "As", "second_percent": 21, "third": "Se", "third_percent": 33, "fourth": null, "fourth_percent": 0}, "nominal_atomic_percent": {"As": 21.0, "Sb": 46.0, "Se": 33.0}, "method": "One cell of this glass, which learned potentials quenched from the melt and DFT then relaxed. One cell's values scatter about the glass's. The melts were cooled under a load, which was chosen to bring six trial glasses near their measured densities. So fast a quench leaves more disorder than a real glass has, and the composition may really crystallise or unmix. VASP then calculated the cells in r²SCAN+rVV10 at one k-point, without spin. A cell counts as relaxed if no force is over 0.15 eV/Å. A learned potential proposes how the ions follow a strain or a field, and directions in which it slides are pinned. That can leave one cell's modulus a fifth too high. The moduli are Voigt's averages, an upper bound. Neighbours are counted within 0.4 Å of the sum of their covalent radii but not across four-membered rings, and their means are over the atoms. The mean bond length averages each kind of bond's median. The formation energy is from the elements' crystals and molecules, whose runs had their own cutoff and k-meshes, with no correction. The electrons' responses are plain r²SCAN's. The spectrum is of independent electrons on a finer mesh, with the empty bands raised by HSE06's shift. Tauc's line is fitted where α is 100,000 to 400,000 per cm. The index is at 1550 nm, from that spectrum alone. The index leaves out the defects' absorption, below the Tauc gap or under 0.25 eV in r²SCAN. A nearly gapless cell's index can be a fifth from the others'.", "check_against_measurements": {"summary": "Against measurements on chalcogenide films and glasses, this method's mean error, and its root-mean-square error in a change, were: density 3% low and 4% (32 cases, and 1 with no value); Young's modulus 14% low and 20% (32 cases); index 7% high and 11% (18 cases); dielectric constant κ 4% high and 24% (8 cases, and 2 with no value); Tauc gap 22% low and 29% (27 cases). Over amorphous materials of all sorts, they were 1% high and 2% for 50 bond lengths, and 1% high and 13% for 53 coordination numbers. Between like materials the Tauc gap did no better than predicting no change. There were too few cases to judge dielectric constant κ. No formation energy or thermal conductivity was compared.", "properties": {"density": {"bar": "met", "least_change_taken_as_resolved": "10%"}, "Young's modulus": {"bar": "missed, with an error in a change of 20%, against a bar of 13% and 44% for predicting no change", "least_change_taken_as_resolved": "22%"}, "refractive index": {"bar": "missed, with an error in a change of 11%, against a bar of 3.5% and 22% for predicting no change", "least_change_taken_as_resolved": "13%"}, "mean bond length": {"bar": "missed, with an error in a change of 2.7% among films, against a bar of 2% and 22% for predicting no change", "least_change_taken_as_resolved": "4%"}, "mean coordination number": {"bar": "missed, with an error in a change of 13% (15% among films), against a bar of 10% and 69% for predicting no change", "least_change_taken_as_resolved": "17%"}}, "failed": {"Tauc gap, between like materials": "an error in a change of 29%, against a bar of 9% and 24% for predicting no change"}}, "atoms_in_the_cell": {"As": 21, "Sb": 47, "Se": 34}, "density_g_per_cm3": 5.475, "youngs_modulus_gpa": 25.625, "mean_coordination": 2.824, "mean_bond_length_angstrom": 2.681, "formation_energy_ev_per_atom": -0.035, "bulk_modulus_gpa": 19.753, "shear_modulus_gpa": 9.98, "failures": [], "structure_from_the_learned_potential": {"cubic_cell_side_angstrom": 14.259, "positions_angstrom": {"As": [[13.662, 5.423, 1.234], [12.725, 11.783, 11.472], [0.822, 6.78, 14.031], [12.097, 2.048, 6.472], [12.702, 6.933, 2.861], [7.757, 13.141, 14.131], [10.556, 0.881, 9.336], [7.051, 9.777, 8.615], [13.519, 9.745, 10.41], [11.904, 2.901, 12.636], [9.79, 2.29, 5.702], [13.991, 4.081, 12.115], [8.789, 0.494, 10.971], [10.414, 11.405, 12.199], [2.086, 4.801, 9.376], [10.264, 3.33, 9.248], [3.393, 4.144, 11.396], [4.652, 0.014, 6.506], [13.536, 0.054, 4.336], [2.632, 5.142, 0.235], [6.34, 1.599, 5.84]], "Sb": [[10.335, 9.043, 7.798], [14.028, 10.198, 7.792], [8.075, 6.445, 1.311], [1.333, 0.444, 2.651], [3.586, 12.497, 12.136], [5.351, 4.031, 1.003], [3.891, 12.541, 4.507], [11.026, 5.085, 3.994], [4.714, 3.753, 5.508], [6.519, 0.998, 3.243], [5.6, 6.012, 10.238], [11.199, 8.496, 10.542], [7.773, 3.281, 12.169], [0.083, 11.848, 13.747], [8.942, 0.253, 7.211], [5.695, 0.792, 14.256], [0.227, 2.922, 9.787], [4.908, 6.778, 2.311], [8.886, 11.936, 2.217], [13.22, 3.328, 4.447], [11.888, 0.872, 2.338], [6.678, 11.439, 12.401], [0.783, 4.631, 6.278], [1.086, 7.158, 10.393], [13.405, 0.021, 10.588], [10.133, 13.967, 13.154], [10.892, 9.127, 3.06], [1.865, 2.851, 13.22], [8.616, 12.124, 10.301], [5.98, 8.882, 4.179], [7.784, 3.624, 2.59], [4.315, 9.215, 8.518], [1.48, 4.121, 2.426], [7.414, 7.532, 7.235], [4.243, 2.131, 9.892], [1.498, 8.868, 1.325], [2.058, 0.22, 7.829], [10.215, 4.728, 11.521], [12.502, 4.154, 8.078], [5.874, 13.108, 8.551], [7.086, 9.065, 0.153], [13.378, 11.743, 3.532], [2.497, 6.065, 4.275], [11.195, 3.872, 0.777], [10.737, 12.682, 5.77], [0.549, 8.149, 4.007], [8.65, 4.2, 7.194]], "Se": [[6.647, 5.505, 13.061], [1.389, 12.05, 2.249], [8.074, 6.843, 9.721], [8.912, 2.447, 0.22], [13.779, 13.609, 8.162], [1.932, 2.28, 6.041], [4.939, 6.586, 7.6], [3.624, 11.94, 9.245], [4.587, 8.115, 0.109], [6.83, 11.395, 6.867], [8.933, 7.521, 3.63], [1.944, 10.425, 12.669], [13.359, 9.621, 0.517], [4.331, 8.356, 10.954], [9.971, 9.69, 0.711], [1.524, 8.128, 8.005], [10.4, 6.281, 0.07], [3.864, 13.382, 0.544], [11.674, 12.585, 1.608], [1.672, 12.734, 5.839], [8.967, 0.026, 3.524], [3.697, 9.927, 4.952], [10.566, 5.886, 6.475], [6.309, 10.609, 2.2], [6.418, 3.307, 9.206], [5.432, 0.509, 11.591], [9.27, 10.724, 4.834], [12.528, 8.442, 6.563], [1.552, 0.003, 11.658], [4.094, 2.784, 3.123], [12.758, 6.415, 10.118], [13.984, 1.143, 0.723], [11.185, 11.498, 8.108], [6.79, 5.12, 4.681]]}}, "structure_relaxed_by_dft": {"cubic_cell_side_angstrom": 14.466, "positions_angstrom": {"As": [[13.786, 5.38, 1.454], [12.834, 12.023, 11.763], [0.659, 6.824, 14.441], [12.346, 2.02, 6.654], [12.803, 6.955, 3.024], [7.701, 13.527, 14.325], [10.78, 0.831, 9.475], [6.94, 9.852, 8.822], [13.657, 9.99, 10.655], [12.105, 2.98, 12.806], [10.019, 2.232, 5.832], [14.179, 4.224, 12.257], [8.89, 0.52, 11.041], [10.473, 11.703, 12.471], [2.062, 4.93, 9.58], [10.49, 3.293, 9.346], [3.445, 4.228, 11.54], [4.812, 14.32, 6.475], [13.955, 0.047, 4.458], [2.556, 5.25, 0.311], [6.418, 1.509, 5.736]], "Sb": [[10.394, 9.317, 8.1], [14.098, 10.261, 7.963], [8.399, 6.624, 1.413], [1.454, 0.481, 2.655], [3.668, 12.69, 12.3], [5.549, 4.457, 1.294], [3.898, 12.571, 4.458], [11.166, 5.152, 4.239], [4.851, 3.684, 5.808], [6.59, 1.097, 3.107], [5.733, 6.073, 10.42], [11.356, 8.718, 10.855], [7.885, 3.508, 12.253], [0.133, 12.016, 14.008], [9.108, 0.245, 7.345], [5.697, 0.984, 14.146], [0.24, 2.98, 9.955], [4.587, 7.13, 2.145], [9.033, 12.209, 2.225], [13.366, 3.332, 4.579], [12.207, 0.919, 2.588], [6.792, 11.715, 12.605], [0.904, 4.368, 6.373], [0.966, 7.209, 10.621], [13.708, 0.024, 10.838], [10.105, 14.3, 13.344], [11.096, 9.302, 3.137], [1.88, 3.015, 13.379], [8.715, 12.348, 10.495], [6.143, 8.945, 3.985], [7.933, 3.72, 2.765], [4.302, 9.219, 8.548], [1.528, 4.117, 2.526], [7.43, 7.727, 7.301], [3.967, 2.12, 9.997], [1.492, 8.824, 1.569], [2.302, 14.396, 7.89], [10.426, 4.733, 11.569], [12.727, 4.221, 8.217], [6.024, 13.261, 8.591], [7.51, 9.081, 14.461], [13.708, 11.983, 3.586], [2.391, 6.043, 4.486], [11.346, 3.964, 0.711], [10.899, 12.924, 5.838], [0.433, 8.111, 4.197], [8.74, 4.091, 7.297]], "Se": [[6.845, 5.848, 12.907], [1.529, 12.3, 2.247], [8.214, 6.754, 9.627], [8.899, 2.687, 0.058], [14.229, 13.563, 8.51], [2.3, 2.201, 5.992], [4.956, 6.822, 7.49], [3.656, 12.285, 9.26], [4.922, 8.32, 14.369], [6.903, 11.429, 7.003], [9.188, 7.601, 3.72], [2.063, 10.622, 13.015], [13.668, 9.803, 0.731], [4.367, 8.306, 11.004], [10.239, 9.838, 0.801], [1.336, 8.117, 8.23], [10.617, 6.402, 0.075], [3.997, 13.657, 0.377], [11.923, 12.821, 1.795], [1.75, 12.672, 5.914], [9.023, 0.082, 3.484], [3.871, 9.984, 4.855], [10.546, 5.916, 6.684], [6.554, 10.655, 2.031], [5.883, 3.212, 8.688], [5.463, 0.564, 11.533], [9.404, 11.058, 4.763], [12.458, 8.54, 6.801], [1.449, 14.438, 12.207], [4.235, 3.079, 3.093], [12.795, 6.598, 10.281], [14.148, 1.202, 0.844], [11.402, 11.739, 8.179], [7.077, 5.033, 4.937]]}}, "run_times": ["melt and quench on a learned NEP in LAMMPS, and an anneal on PET-MAD-S 1.6, 6 runs (98 to 102 atoms): 1,358 to 1,856 s each on 4 vCPUs (AMD EPYC).", "r²SCAN+rVV10 relaxation in VASP, 6 runs (98 to 102 atoms): 456 to 1,212 s each on 16 vCPUs (AMD EPYC).", "r²SCAN response to a field in VASP, 2 runs (98 to 102 atoms): 1,421 to 4,073 s each on 16 vCPUs (Intel Xeon).", "r²SCAN+rVV10 force constants in VASP (98 atoms): 621 s on 16 vCPUs (AMD EPYC).", "r²SCAN+rVV10 elastic constants in VASP, 6 runs (98 to 102 atoms): 713 to 1,112 s each on 16 vCPUs (AMD EPYC, Intel Xeon).", "HSE06 levels in VASP, 4 runs (98 to 102 atoms): 173 to 434 s each on 16 vCPUs (AMD EPYC, Intel Xeon).", "r²SCAN optical spectrum in VASP, 4 runs (98 to 102 atoms): 353 to 496 s each on 16 vCPUs (AMD EPYC, Intel Xeon).", "r²SCAN response to a field in VASP, with no result, 2 runs: 5,598 to 15,073 s each on 16 vCPUs (AMD EPYC)."]}